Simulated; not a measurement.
{"formula": "Ba2Pd4AuSb3", "space_group": "P-4m2", "property": "Bader charges", "method": {"name": "r²SCAN, with Bader's analysis of the density", "program": "our DFT code", "known_error": "In our tests on over 100 crystals, our DFT code's and VASP's mean charges of an element differed by 0.01 e in the median, and by about 0.3 e at most, in perchlorates, where our DFT code's match a calculation with all the electrons."}, "notes": ["A Bader charge is not an oxidation state: in a salt it's usually smaller, and in an alloy it also counts how the atoms share the space.", "Our own script averages the atoms' charges, and gives any maximum of the density on a bond between two like atoms of a non-metal or metalloid to those atoms.", "Electrons between the atoms, as in an electride, count as an atom's unless the density has a maximum there.", "The values leave out spin–orbit coupling."], "values": {"mean_charges_e": {"Ba": 1.32, "Pd": -0.51, "Au": -0.46, "Sb": -0.05}, "mean_basin_volumes_Å3": {"Ba": 25.6, "Pd": 21.8, "Au": 23.9, "Sb": 25.8}}, "structure": {"cell": {"a": 4.751, "c": 10.622}, "sites": [["Ba", "2g", 0, 0.5, 0.2539], ["Pd", "1a", 0, 0, 0], ["Pd", "1b", 0.5, 0.5, 0], ["Pd", "2g", 0, 0.5, 0.6247], ["Au", "1c", 0.5, 0.5, 0.5], ["Sb", "1d", 0, 0, 0.5], ["Sb", "2g", 0, 0.5, 0.877]], "relaxed_in": "r²SCAN", "starting_structure": "a calculated one from the Alexandria database"}, "ground_state": {"method": "r²SCAN", "program": "our DFT code", "energy_above_hull_meV_per_atom": 15, "magnetic_order": "none"}, "run_times": {"this_property": ["Our DFT code, r²SCAN single point with Bader charges (10 atoms, 384 k-points): 51 s on 4 vCPUs (AMD EPYC)."]}}